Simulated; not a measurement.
{"formula": "LiPbInCl6", "space_group": "P-31c", "property": "band gap", "method": {"name": "HSE06, without phonons or spin–orbit coupling, but for the values that name the coupling", "program": "dft", "known_error": "In our tests on ten halides of Tl or Pb, HSE06 without spin–orbit coupling missed the measured gap by 0.3 eV on average, either way."}, "notes": ["HSE06's band edges were sought on its k-mesh, at points where the ground state's bands lie at or near their edges, and where its own levels pointed to a narrower gap. So a place that symmetry doesn't fix is usually taken from those bands, and is only rough.", "The change that spin–orbit coupling makes to the gap is from HSE06 made self-consistent with it.", "In our tests on five halides of Tl or Pb, HSE06's gap with the coupling was 0.4 to 1.0 eV narrower than the measured one.", "Coordinates of k are in the reciprocal axes of the conventional cell."], "structure": {"cell": {"a": 6.535, "c": 12.336}, "sites": [["Li", "2c", "1/3", "2/3", 0.25], ["Pb", "2b", 0, 0, 0], ["In", "2d", "2/3", "1/3", 0.25], ["Cl", "12i", 0.0016, 0.3643, 0.6337]], "relaxed_in": "r²SCAN+rVV10", "starting_structure": "a calculated one from the Alexandria database"}, "values": {"band_gap_eV": 4.11, "gap_type": "indirect", "valence_top_at": "near k = (0.33, 0.33, 0.33)", "conduction_bottom_at": "M", "least_direct_gap_eV": 4.25, "least_direct_gap_at": "near k = (0.36, 0.29, 0.33)", "band_gap_with_spin_orbit_eV": 3.78, "gap_type_with_spin_orbit": "indirect, but nearly direct", "least_direct_gap_with_spin_orbit_eV": 3.8}, "ground_state": {"method": "r²SCAN+rVV10", "program": "dft", "energy_above_hull_meV_per_atom": 20, "band_gap_eV": 3.51, "band_gap_with_spin_orbit_eV": 3.21, "magnetic_order": "none"}, "run_times": {"this_property": ["HSE06 single point with band energies, 2 runs (18 atoms): 31 s (12 k-points, bands at 3 k-points) and 35 s (18 k-points, bands at 4 k-points) on 16 vCPUs (Intel Xeon).", "HSE06+SOC single point with band energies (18 atoms, 12 k-points, bands at 3 k-points): 5.1 min on 32 vCPUs (Intel Xeon).", "Together these used 3.0 vCPU-hours."]}}